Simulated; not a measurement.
{"material": "amorphous Ti₅₀Hf₃₃Al₁₇ oxide", "nominal_atomic_percent": {"Al": 5.83, "Hf": 11.32, "O": 65.69, "Ti": 17.15}, "how_its_cells_were_made": "The learned potential PET-MAD-S 1.6 cooled 6 melts of about 100 atoms (starting temperature 3800 to 4400 K) at 84 to 97 K/ps, with its pressure corrected to DFT's, to 45% of their starting temperature, and then to 300 K in a few ps. VASP, in r²SCAN+rVV10 without spin, then relaxed each glass's atoms and volume at 0 K. Springs kept the hot anions from pairing. So fast a quench leaves more disorder than a real glass has, and the composition may really crystallise or unmix.", "cell": "Number 4 of 6. One cell's values scatter about the glass's.", "atoms_in_the_cell": {"Al": 6, "Hf": 11, "O": 65, "Ti": 17}, "structure": {"method": "A learned potential's quench, last relaxed in r²SCAN+rVV10 by our DFT code.", "cubic_cell_side_angstrom": 10.423, "positions_angstrom": {"Al": [[3.99, 0.21, 8.03], [1.46, 0.64, 9.57], [0.1, 8.21, 8.75], [2.53, 1.99, 1.84], [6.24, 1.95, 2.03], [8.33, 0.08, 7.84]], "Hf": [[2.6, 7.67, 6.67], [9.97, 9.94, 3.24], [5.6, 6.11, 7.76], [8.1, 4.85, 2.48], [0.57, 5.94, 4.66], [10.03, 2.95, 8.32], [0.4, 6.68, 1.16], [3.6, 7.81, 9.92], [8.29, 5.2, 6.22], [5.83, 3.52, 4.59], [0.15, 2.72, 4.07]], "O": [[3.42, 8.85, 8.17], [0.92, 2.36, 2.27], [1.9, 4.32, 4.14], [7.52, 8.18, 0.93], [3.64, 6.3, 8.43], [7.6, 1.66, 0.84], [4.66, 0.05, 6.34], [1.49, 3.46, 7.61], [3.91, 7.76, 3.56], [4.64, 10.17, 9.74], [7.71, 6.21, 8.36], [5.2, 2.31, 0.49], [0.86, 9.47, 9.57], [5.77, 7.35, 9.48], [9.08, 8.77, 7.84], [5.89, 1.58, 3.8], [7.56, 1.58, 8.56], [9.9, 1.01, 7.45], [4.12, 3.28, 5.8], [7.05, 7.02, 5.93], [7.31, 9.75, 9.24], [2.17, 5.52, 6.47], [8.32, 3.66, 7.48], [1.15, 7.13, 7.92], [10.4, 4.98, 8.81], [5.99, 9.09, 4.22], [5.56, 4.35, 8.96], [7.94, 10.27, 2.94], [9.52, 7.29, 9.97], [9.65, 6.68, 6.1], [6.55, 2.11, 6.05], [1.75, 7.52, 4.79], [9.0, 3.04, 2.69], [6.33, 3.68, 2.52], [10.04, 4.19, 5.43], [9.87, 0.39, 1.42], [2.64, 1.06, 0.35], [7.57, 4.62, 4.46], [9.66, 5.99, 3.23], [6.58, 6.83, 2.91], [3.6, 0.83, 2.61], [7.51, 10.01, 6.32], [0.26, 1.91, 9.9], [0.33, 8.29, 2.3], [9.98, 0.96, 4.71], [1.71, 2.03, 5.33], [2.85, 4.08, 9.65], [9.71, 5.06, 1.0], [5.16, 1.68, 8.38], [1.35, 9.36, 6.41], [1.89, 6.61, 10.24], [5.87, 0.16, 1.51], [1.9, 6.27, 2.52], [2.7, 8.84, 1.19], [8.73, 3.41, 9.93], [9.1, 8.58, 4.45], [1.59, 9.95, 3.68], [2.28, 0.88, 7.96], [3.37, 3.55, 1.89], [6.2, 4.59, 6.55], [4.66, 5.26, 4.01], [4.39, 5.68, 1.02], [7.28, 5.53, 0.63], [4.56, 7.11, 6.17], [4.98, 8.31, 1.22]], "Ti": [[6.44, 2.91, 7.68], [5.94, 6.76, 1.17], [7.67, 8.0, 9.56], [1.04, 0.62, 6.43], [5.3, 7.23, 4.44], [9.46, 2.03, 1.04], [4.4, 3.98, 0.01], [2.14, 8.42, 3.06], [6.05, 0.31, 5.3], [6.73, 9.19, 2.43], [8.73, 5.17, 9.77], [2.45, 3.66, 5.94], [1.84, 5.28, 8.47], [8.45, 8.22, 6.0], [6.24, 0.95, 9.88], [3.96, 10.24, 1.18], [3.3, 5.1, 2.8]]}}, "density": {"method": "The volume that VASP's r²SCAN+rVV10 gave after the learned potential's quench.", "known_error": "It was 4% from the measured density (root mean square) in 45 oxide glasses and dense films.", "g_per_cm3": 5.84}, "thermal_conductivity": {"method": "Calculated by the harmonic theory of Allen and Feldman, in r²SCAN+rVV10 without spin, by our plane-wave PAW DFT code. That relaxed the cell's atoms again at its volume, to 0.003 eV/Å, and found its force constants by perturbation theory, at 500 eV and Γ. They were interpolated to 4×4×4 wavevectors, with the long-ranged forces of the Born charges. A mode's diffusivity sums its couplings to the others by the heat flux, and we gave that sum's delta function a Gaussian's standard deviation of 1.3 meV, which is four spacings of the lower half of the modes. The modes have Bose–Einstein statistics, and the structure is frozen at every temperature. Anharmonicity, the long free paths of sound waves, any electrons' heat and a film's interfaces are left out.", "known_error": "It usually reads low, and it failed its check on films. For about 55 bulk oxide glasses at room temperature, it gave a median 0.8 of the measured value, and 0.65 to 1.1 for eight in ten. About a quarter of those were measured as diffusivities, which we multiplied by our own heat capacities. For 19 oxide and nitride films the median was 0.8 too, but that range was 0.5 to 1.6, and it predicted the changes between one laboratory's films no better than assuming none. In–Zn and In–Ga–Zn oxides read 0.45 to 0.75, and no oxide of Hf or Zr could be checked. Other temperatures are nearly unchecked, and the cold values can be much lower still, as Si₃N₄'s was at 100 K.", "at_300_k_w_per_m_k": 1.02, "along_x_y_and_z_at_300_k_w_per_m_k": [1.01, 1.03, 1.01], "by_temperature_w_per_m_k": {"100 K": 0.436, "150 K": 0.65, "200 K": 0.812, "250 K": 0.93, "300 K": 1.02, "400 K": 1.12, "500 K": 1.18, "600 K": 1.22}}, "dielectric_response": {"method": "Perturbation theory in r²SCAN+rVV10 by our DFT code, on a shifted 2×2×2 mesh, with the ions' part from the harmonic modes at Γ. One soft mode can dominate that part in a cell.", "known_error": "These weren't themselves checked against measurements. In 356 oxide cells both constants were a median 2% above those of a method in VASP, whose static constant erred by about 25% against measured oxides. That one was 1.6 to 1.8 times too high for five of nine films with much La or Zr, and only 0.4 to 0.6 of the four highest measured constants, those of Nb₂O₅, SrTa₂O₆, LaLuO₃ and a bismuth borate.", "electronic_dielectric_constant": 4.74, "static_dielectric_constant": 24.0, "mean_born_charges_e": {"Al": 3.14, "Hf": 5.15, "O": -2.43, "Ti": 4.83}}, "run_times": ["r²SCAN+rVV10 relaxation, perturbation theory with a field and Allen–Feldman sums in our DFT code (99 atoms): 587 s on 16 vCPUs (AMD EPYC)."]}